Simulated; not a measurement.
{"formula": "Y4AuGe8", "space_group": "Pmm2", "property": "electric field gradients and quadrupole couplings", "method": {"name": "r²SCAN", "program": "dft", "known_error": "These runs use's own PAW data, which differ from the ground state's."}, "notes": ["The gradients are for atoms at rest. Vzz is the tensor's principal value of largest size. A coupling is the size of eQVzz/h, for the isotope's tabulated quadrupole moment Q (Stone, IAEA, INDC(NDS)-0833, 2021). A site's number counts its element's sites in the structure's order.", "Spin–orbit coupling is left out, which can move the gradients at and beside Au. In our tests it moved some heavy elements' by next to nothing, and Bi's in Bi₂Se₃ by over half."], "caution": "Some of these results are doubtful; see the notes after them.", "values": {"sites": {"Y1": {"Vzz_1e21_V_per_m2": -3.4, "asymmetry": 0.56}, "Y2": {"Vzz_1e21_V_per_m2": -1.67, "asymmetry": 0.09}, "Y3": {"Vzz_1e21_V_per_m2": -1.56, "asymmetry": 0.03}, "Y4": {"Vzz_1e21_V_per_m2": 4.41, "asymmetry": 0.54}, "Au": {"Vzz_1e21_V_per_m2": -3.91, "asymmetry": 0.68, "Vzz_axis": "along c (towards a neighbouring Ge)", "isotope": "197Au", "quadrupole_coupling_size_MHz": 51.7, "highest_NQR_line_MHz": 27.8}, "Ge1": {"Vzz_1e21_V_per_m2": -16.4, "asymmetry": 0.09, "isotope": "73Ge", "quadrupole_coupling_size_MHz": 78.0, "highest_NQR_line_MHz": 13.0}, "Ge2": {"Vzz_1e21_V_per_m2": -6.36, "asymmetry": 0.35, "isotope": "73Ge", "quadrupole_coupling_size_MHz": 30.1, "highest_NQR_line_MHz": 4.97}, "Ge3": {"Vzz_1e21_V_per_m2": -9.94, "asymmetry": 0.51, "isotope": "73Ge", "quadrupole_coupling_size_MHz": 47.1, "highest_NQR_line_MHz": 7.68}, "Ge4": {"Vzz_1e21_V_per_m2": -9.08, "asymmetry": 0.28, "isotope": "73Ge", "quadrupole_coupling_size_MHz": 43.0, "highest_NQR_line_MHz": 7.12}, "Ge5": {"Vzz_1e21_V_per_m2": -12.3, "asymmetry": 0.32, "isotope": "73Ge", "quadrupole_coupling_size_MHz": 58.3, "highest_NQR_line_MHz": 9.64}, "Ge6": {"Vzz_1e21_V_per_m2": -9.46, "asymmetry": 0.87, "isotope": "73Ge", "quadrupole_coupling_size_MHz": 44.8, "highest_NQR_line_MHz": 6.99}, "Ge7": {"Vzz_1e21_V_per_m2": -8.15, "asymmetry": 0.4, "isotope": "73Ge", "quadrupole_coupling_size_MHz": 38.6, "highest_NQR_line_MHz": 6.35}, "Ge8": {"Vzz_1e21_V_per_m2": -16.7, "asymmetry": 0.07, "isotope": "73Ge", "quadrupole_coupling_size_MHz": 79.3, "highest_NQR_line_MHz": 13.2}}}, "structure": {"cell": {"a": 3.929, "b": 4.049, "c": 17.233}, "sites": [["Y", "1a", 0, 0, 0], ["Y", "1b", 0, 0.5, 0.4762], ["Y", "1c", 0.5, 0, 0.2028], ["Y", "1d", 0.5, 0.5, 0.6835], ["Au", "1a", 0, 0, 0.7612], ["Ge", "1a", 0, 0, 0.3441], ["Ge", "1a", 0, 0, 0.6163], ["Ge", "1b", 0, 0.5, 0.1492], ["Ge", "1b", 0, 0.5, 0.8622], ["Ge", "1c", 0.5, 0, 0.527], ["Ge", "1c", 0.5, 0, 0.8632], ["Ge", "1d", 0.5, 0.5, 0.0565], ["Ge", "1d", 0.5, 0.5, 0.3354]], "relaxed_in": "r²SCAN", "starting_structure": "a calculated one from the Alexandria database"}, "ground_state": {"method": "r²SCAN", "program": "dft", "energy_above_hull_meV_per_atom": 68, "magnetic_order": "none"}, "notes_on_the_results": {"notes": ["At Au, a coarser mesh of k-points changes the gradient by 6%.", "By Löwdin's projections in the DFT code, Au's d orbitals hold 9.53 electrons, and dxy + dx²−y² − (dxz + dyz)/2 − dz² is +0.03, with z along the axis of Vzz. These counts move charge from anions to cations, so they compare only between sites with like neighbours, and to about 0.03 electron. A positive imbalance makes Vzz more positive, but uneven p orbitals, which aren't counted, often outweigh it.", "The gradient at Au is less sure than the known error says. Those of linear gold(I) were 11 to 38% too small, and those of square-planar gold(III) up to 1.9 mm/s off, most of all where the measured one is near zero.", "At Y1, Y2, Y3, Y4, Ge1, Ge2, Ge3, Ge4, Ge5, Ge6, Ge7 and Ge8, a coarser mesh of k-points may change the gradient by up to a quarter, or by 0.04 × 10²¹ V/m² where it is small.", "Where the asymmetry is near 1, Vzz's sign and axis say little."]}, "run_times": {"this_property": ["r²SCAN single point with electric field gradients (13 atoms, 702 k-points): 4.7 min on 4 vCPUs (Intel Xeon).", "r²SCAN single point with electric field gradients on a coarser k-mesh as a check (13 atoms, 324 k-points): 2.7 min on 4 vCPUs (Intel Xeon).", "r²SCAN single point (13 atoms, 324 k-points): 18 s on 16 vCPUs (AMD EPYC).", "Together these used 34 vCPU-minutes."]}}